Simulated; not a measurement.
{"formula": "Gd2O3", "space_group": "Ia-3", "property": "barrier to an ion's migration", "of": {"ion": "Gd", "charge": 3, "mechanism": "vacancy", "path": "the easiest"}, "method": {"name": "r²SCAN in a supercell, on paths from nudged elastic bands in the learned potential PET-OMat", "program": "The DFT code, with UPET 0.3.1 and ASE 3.30 for the paths"}, "notes": ["The barrier is the least energy, above the lowest form of one isolated vacancy, at which the hops that were found join into an endless path. The energy to make the vacancy, its binding to other defects, and zero-point motion are left out.", "Each energy has its own size correction, for the strain between the defect and its periodic copies, which the potential finds in a cell of 320 atoms. By a sum over point charges, the charge's interaction with its copies makes the barrier too high by about 1.3 eV divided by the static permittivity, which wasn't calculated.", "For such a defect a potential can be much farther from DFT than for a simple ion in a salt. PET-OMat takes no spins as input, and learned mostly from parallel ones.", "An element's sites are numbered in the order in which the structure lists them.", "The search follows a limited number of forms and hops, and can miss a lower path.", "Fixed settings of the search for hops, unless a run says otherwise: BFGS relaxes the defect's forms to 0.015 eV/Å or for 150 steps, whichever comes first. A band starts with 5 to 9 images between its ends, and has springs of 1 eV/Å² and the improved tangent. FIRE moves it to 0.3 eV/Å or for 25 steps, and then, with its top image climbing and looser limits for the others, to 0.04 eV/Å or for 80 steps. A band that passes a resting place is split there. A top image that hasn't settled is then moved on its own, by BFGS. A hop is given up if its ends relax to other places, if over 0.12 eV/Å is left on its top image, or if an atom jumps over 2.2 Å between images. In a larger cell BFGS relaxes each form and saddle to 0.01 eV/Å or for 110 steps, with a saddle kept from moving along its band. Any band still running 120 minutes into the search is stopped, and so is any relaxation at 180 minutes.", "Fixed settings of DFT's correction of a hop: it takes up to 10 quasi-Newton steps, which start from the potential's force constants and move no atom over 0.2 Å. They end once the next is predicted to change the energy by under 0.02 eV, or 0.06 after the last that is allowed, and that change is added. A saddle whose first forces reach 0.15 eV/Å (rms) is also tested by a step off it, if any step is left.", "The remaining notes are on the crystal's structure and ground state.", "The gap in r²SCAN is typically 20 to 30% too narrow, by our tests.", "r²SCAN can choose the wrong magnetic order, or give one to a crystal that really has none."], "caution": "The crystal's structure or ground state is in some doubt; see the notes after the results.", "values": {"barrier_eV": 2.31, "path_crosses_the_crystal": "in all three directions", "hops_calculated_in_DFT": [{"between": "Gd1 and Gd2", "length_Å": 4.07, "saddle_above_the_lowest_form_eV": 2.31}, {"between": "Gd2 and Gd2", "length_Å": 4.08, "saddle_above_the_lowest_form_eV": 2.42}], "neighbours_of_the_moving_ion": {"at_the_limiting_saddle": "3 O at 2.04 to 2.23 Å", "nearest_other_atom_there": "O at 2.90 Å", "nearest_O_there_had_they_not_moved": "1.77 to 2.27 Å", "nearest_O_when_it_is_on_its_lattice_site": "6 at 2.29 to 2.38 Å"}, "size_correction_in_the_barrier_eV": -0.06, "by_the_learned_potential_alone": {"barrier_eV": 2.16, "energies_along_the_limiting_hop_without_size_correction_eV": [0.0, 0.63, 1.73, 2.22, 1.93, 2.07, 1.63, 0.64, 0.18], "limiting_hop_bows_by_Å": 0.7}}, "structure": {"cell": {"a": 10.801}, "sites": [["Gd", "8a", 0, 0, 0], ["Gd", "24d", 0.2813, 0, 0.25], ["O", "48e", 0.0993, 0.1408, 0.6292]], "relaxed_in": "r²SCAN", "starting_structure": "a measured one from the Crystallography Open Database"}, "ground_state": {"method": "r²SCAN", "program": "dft", "energy_above_hull_meV_per_atom": 0, "magnetic_order": "ferrimagnetic", "kind_of_order_is_decided_in_this_method": false}, "notes_on_the_results": {"notes": ["The supercell has 80 atoms and repeats every 10.8 Å, with the crystal's lattice held. The vacancy is made by removing Gd³⁺, against a uniform background charge, so no polaron goes with it. A real vacancy may take a lower charge than that.", "The potential's own values, the neighbours at the saddle and the size corrections come from structures that the learned potential PET-OMat relaxed and DFT didn't. The potential was trained on PBE, and has no notion of charge.", "As the potential relaxes it, without DFT, the vacancy is lowest at Gd1. It is 0.21 eV higher at Gd2.", "For the lowest vacancy, the limiting saddle and the other saddle, DFT's energy is that of a structure which the potential relaxed and DFT didn't, since DFT's forces on it were already small.", "In the potential, and before any correction for the cell's size, the limiting hop has a resting place on the way, 0.29 eV below the saddle.", "The supercell's net moment is 7.0 μB with the vacancy at rest, and 7.0 at the saddle, where the moving Gd has 6.7. Each was started from one pattern of spins, and other states of the spins or orbitals, which weren't searched, could shift the barrier. Hops that differ only in the spins of their two sites count as one, so another of them may be lower.", "On the potential's vacancy and saddle, r²SCAN found forces of 0.04 eV/Å (rms), so small that the energy to be gained by relaxing was only estimated.", "In the supercell the potential has 2.22 eV for the saddle that limits its own easiest path, and on the same structures, with no atom moved, a second potential, MACE-MPA-0, has 1.96 eV.", "The remaining notes are on the crystal's structure and ground state.", "The magnetic order is undecided, since the lowest states are too close to rank with confidence. Its opposed Gd moments are equal, as in an antiferromagnet, and it counts as ferrimagnetic only because no symmetry relates their sites."]}, "run_times": {"this_property": ["The learned potential PET-OMat, relaxations and nudged elastic bands for a vacancy's hops (79 atoms, at least 4 paths, minima and saddles relaxed again with 319 atoms): 5.3 min on 16 vCPUs (AMD EPYC).", "The learned potential PET-OMat, finite-difference Hessian to precondition DFT's steps, 3 runs (79 atoms): 37 to 41 s each on 4 vCPUs, summing to 2.0 min.", "r²SCAN single point, 3 runs (79 atoms, 1 k-point, spin-polarised, charged cell): 26 to 34 s each on 16 vCPUs, summing to 86 s.", "Together these used 1.9 vCPU-hours."]}}